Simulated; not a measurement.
{"formula": "K3Y3USe8", "space_group": "R-3m", "property": "magnetic ground state among collinear orders", "method": {"name": "r²SCAN+rVV10", "program": "dft", "known_error": "On compounds of Ce, Yb and the actinides in our tests, it told rightly whether a magnet has a net moment or is an antiferromagnet in 29 of 41, and gave moments to 30 of 43 that have no magnetic order. Its competing phases and elements may have used any of our builds. Put on one zero, their energies agreed within 0.13 meV per atom in nine of ten, but about one magnetic run in fifty ended in another state."}, "notes": ["The moments are spins alone, and a site's is that within a sphere whose radius is about 0.4 of its atom's shortest bond.", "The values with spin–orbit coupling rest on a further run, with no atom moved and the spins started along c. All the others leave it out. A small change in an actinide's spin doesn't show that the coupling matters little.", "A partly filled 5f shell has several states in r²SCAN, and a calculation can end in one that is up to 0.1 eV per atom above the lowest, with another gap and another ranking of the magnetic orders.", "The moments on uranium are the spins alone, without the orbital moment, which opposes the spin and is usually as large or larger. The real moments on uranium, and their order, may be quite different, or they may vanish.", "The fillings of the 5f orbitals in these states weren't compared, so some of the difference between them may not be a coupling of the spins.", "r²SCAN puts the filled 5f levels of uranium too high and the empty ones too low, so the real gap may be much wider than r²SCAN's.", "With spin–orbit coupling a gap in r²SCAN+rVV10 is usually too narrow, so it needn't be nearer the real one than the gap without."], "caution": "Some of these results are doubtful; see the notes after them.", "structure": {"cell": {"a": 8.32, "c": 22.881}, "sites": [["K", "9d", 0.5, 0, 0.5], ["Y", "9e", 0.5, 0, 0], ["U", "3a", 0, 0, 0], ["Se", "6c", 0, 0, 0.2643], ["Se", "18h", 0.166, 0.834, 0.0682]], "relaxed_in": "r²SCAN+rVV10", "starting_structure": "a calculated one from the Alexandria database"}, "values": {"magnetic_order": "antiferromagnetic", "kind_of_order_is_decided_in_this_method": true, "net_moment_μB_per_formula_unit": 0.0, "site_moments_μB": {"U": [2.0, -2.0]}, "with_spin_orbit": {"sizes_of_spin_moments_μB": {"U": 1.86}}, "without_it_on_the_same_k_points": {"sizes_of_spin_moments_μB": {"U": 2.0}}, "list_of_orders_from_another_structure_or_filling": [{"order": "the ground state's order (spins opposed in half of the U–U pairs at 8.31 Å and none at 9.01 Å)", "energy_meV_per_magnetic_atom": -112}, {"order": "spins opposed in none of the U–U pairs at 8.31 Å and all at 9.01 Å", "energy_meV_per_magnetic_atom": -84}, {"order": "spins opposed in all of the U–U pairs at 8.31 Å and none at 9.01 Å", "energy_meV_per_magnetic_atom": -50}, {"order": "spins opposed in all of the U–U pairs at 8.31 Å and all at 9.01 Å", "energy_meV_per_magnetic_atom": -50}, {"order": "parallel spins", "energy_meV_per_magnetic_atom": 0}]}, "ground_state": {"method": "r²SCAN+rVV10", "program": "dft", "energy_above_hull_meV_per_atom": 9}, "notes_on_the_results": {"notes": ["By their coarse meshes of k-points, the list's energies can be several meV off.", "The runs in the list of orders had another structure, spin state or filling of the orbitals than the ground state, so their energies don't measure the coupling of its spins.", "Spins are opposed in 2/3 of the U–U pairs at 8.32 Å and in 1/3 at 9.01 Å. The spins form alternating (101) layers, 6.9 Å apart. With its spins parallel, the net moment is 2.00 μB per formula unit, which counts the spin outside the spheres too.", "This is the lowest state found from 12 collinear starts. The list's distances and energies, per U, are from rougher runs with fewer k-points, on one structure close to the final one. With the two compared states relaxed and with the full k-points, this state lies 29 meV per U below parallel spins. In the list, the state at 0 is a metal.", "Parallel spins gain 93 meV per U on leaving the crystal's symmetry, under which the electrons share a degenerate level's orbitals equally. That comes from filling some of those orbitals rather than others, together with the distortion, and mostly from the filling if the atoms hardly move. The comparison of the orders allows for it.", "Spin–orbit coupling, which the search of orders leaves out, splits an f shell's levels by itself, so the real crystal may gain nothing by distorting.", "A distortion to a lower symmetry strains the crystal by up to 0.2%, which is averaged out in the structure that is given.", "The ground state's band edges weren't searched for again with spin–orbit coupling, so its gap with that may be too wide."]}}